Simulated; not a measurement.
{"material": "amorphous Si₀.₇Y₀.₃O₁.₈₅ on GaN", "family": "amorphous insulators on GaN and silicon carbide", "design": {"channel": "GaN", "host": "Si", "guest": "Y", "share": 0.3, "nitrogen": 0}, "what": "one periodic stack of amorphous Si₀.₇Y₀.₃O₁.₈₅ and GaN(0001), with two interfaces", "formula": "Ga120Y12H18N120O83Si28", "method": "Quenched from the melt with the learned potential PET-MAD, and partly relaxed in r²SCAN with the channel's inner planes held. The barriers use this stack's line-up, HSE06 edges for the channel, and dielectric-dependent PBE0 edges for the vibrating glass. The channel is two mirrored halves, whose backs are capped with hydrogen and face each other across a gap.", "check_against_measurements": {"summary": "Barriers for holes were compared with 18 photoemission values from three groups, mostly of simple oxides on GaN. A change of insulator within one group's values was 0.63 eV off, against 1.03 eV for predicting no change, but among the metal oxides alone it was hardly better than predicting no change. Barriers for electrons failed the same check (1.6 eV off, no better than no change), and oxynitrides, the interface's own dipole and the other properties are unchecked.", "properties": {"barrier for holes": {"bar": "missed, with an error in a change of 0.63 eV, where 0.5 was allowed and predicting no change gives 1.03", "least_change_taken_as_resolved": "0.65 eV"}}, "failed": {"barrier for electrons": "an error in a change of 1.63 eV, against a bar of 0.50 and 1.60 for predicting no change"}}, "caveats": ["The hybrid's gaps of these glasses can miss those of real films by about 2 eV either way. Silica's is 9.9 eV against a measured 8.9 (Afanas'ev and Stesmans, 2000), and MgO's barriers on GaN are 2.3 eV for holes and 0.1 for electrons, against a measured 1.2 and 2.8 (Supardan and colleagues, 2019)."], "caution": "Some of these results are doubtful; see the notes after them.", "against_photoemission": "This very pair wasn't compared. In the check's SiO₂ on GaN, the barrier for holes is within 0.1 eV of the median of 2 series of measurements (whose values span 1.2 eV). This design may miss by another amount.", "quench_ps": 13.8, "barriers_ev": {"electrons": 3.277, "holes": 1.379}, "r2scan_gap_at_one_k_point_ev": 2.258, "largest_force_left_ev_angstrom": 0.097, "structure_from_learned_potential": {"lattice_angstrom": [[9.567, 5.524, 0.0], [-9.567, 5.524, 0.0], [0.0, 0.0, 46.546]], "sites_fractional": [["Ga", 0.0007, 0.5017, 0.6018], ["Ga", 0.1744, 0.8339, 0.6017], ["Ga", 0.004, 0.9917, 0.6041], ["Ga", 0.17, 0.3364, 0.6031], ["Ga", 0.3401, 0.6696, 0.6032], ["Ga", 0.326, 0.1532, 0.603], ["Ga", 0.5061, 0.5061, 0.6052], ["Ga", 0.6707, 0.837, 0.6008], ["Ga", 0.4977, 0.9968, 0.6044], ["Ga", 0.6697, 0.3306, 0.6012], ["Ga", 0.8382, 0.674, 0.6059], ["Ga", 0.8354, 0.1657, 0.595], ["N", 0.1703, 0.6608, 0.5888], ["N", 0.3396, 0.9983, 0.5866], ["N", 0.1644, 0.1661, 0.5899], ["N", 0.3391, 0.5013, 0.5896], ["N", 0.5016, 0.8361, 0.5883], ["N", 0.498, 0.3309, 0.5925], ["N", 0.6719, 0.6685, 0.5894], ["N", 0.8403, 0.0014, 0.5886], ["N", 0.6654, 0.161, 0.5886], ["N", 0.834, 0.5011, 0.5886], ["N", 0.0062, 0.8278, 0.5881], ["N", 0.0011, 0.3348, 0.5888], ["Ga", 0.1678, 0.6665, 0.5471], ["Ga", 0.334, 0.9994, 0.5462], ["Ga", 0.1659, 0.1661, 0.5477], ["Ga", 0.3349, 0.501, 0.5475], ["Ga", 0.4992, 0.8341, 0.5469], ["Ga", 0.4987, 0.3332, 0.5481], ["Ga", 0.6679, 0.666, 0.5475], ["Ga", 0.8345, 0.9983, 0.5461], ["Ga", 0.6639, 0.1649, 0.5461], ["Ga", 0.834, 0.5016, 0.5472], ["Ga", 0.0005, 0.8317, 0.547], ["Ga", 0.0021, 0.3356, 0.5461], ["N", 0.0, 0.5, 0.5332], ["N", 0.1667, 0.8333, 0.5332], ["N", 0.0, 0.0, 0.5332], ["N", 0.1667, 0.3333, 0.5332], ["N", 0.3333, 0.6667, 0.5332], ["N", 0.3333, 0.1667, 0.5332], ["N", 0.5, 0.5, 0.5332], ["N", 0.6667, 0.8333, 0.5332], ["N", 0.5, 0.0, 0.5332], ["N", 0.6667, 0.3333, 0.5332], ["N", 0.8333, 0.6667, 0.5332], ["N", 0.8333, 0.1667, 0.5332], ["Ga", 0.0, 0.5, 0.4912], ["Ga", 0.1667, 0.8333, 0.4912], ["Ga", 0.0, 0.0, 0.4912], ["Ga", 0.1667, 0.3333, 0.4912], ["Ga", 0.3333, 0.6667, 0.4912], ["Ga", 0.3333, 0.1667, 0.4912], ["Ga", 0.5, 0.5, 0.4912], ["Ga", 0.6667, 0.8333, 0.4912], ["Ga", 0.5, 0.0, 0.4912], ["Ga", 0.6667, 0.3333, 0.4912], ["Ga", 0.8333, 0.6667, 0.4912], ["Ga", 0.8333, 0.1667, 0.4912], ["N", 0.1667, 0.6667, 0.4774], ["N", 0.3333, 1.0, 0.4774], ["N", 0.1667, 0.1667, 0.4774], ["N", 0.3333, 0.5, 0.4774], ["N", 0.5, 0.8333, 0.4774], ["N", 0.5, 0.3333, 0.4774], ["N", 0.6667, 0.6667, 0.4774], ["N", 0.8333, 1.0, 0.4774], ["N", 0.6667, 0.1667, 0.4774], ["N", 0.8333, 0.5, 0.4774], ["N", 0.0, 0.8333, 0.4774], ["N", 1.0, 0.3333, 0.4774], ["Ga", 0.1667, 0.6667, 0.4354], ["Ga", 0.3333, 1.0, 0.4354], ["Ga", 0.1667, 0.1667, 0.4354], ["Ga", 0.3333, 0.5, 0.4354], ["Ga", 0.5, 0.8333, 0.4354], ["Ga", 0.5, 0.3333, 0.4354], ["Ga", 0.6667, 0.6667, 0.4354], ["Ga", 0.8333, 1.0, 0.4354], ["Ga", 0.6667, 0.1667, 0.4354], ["Ga", 0.8333, 0.5, 0.4354], ["Ga", 0.0, 0.8333, 0.4354], ["Ga", 1.0, 0.3333, 0.4354], ["N", 0.0, 0.5, 0.4216], ["N", 0.1667, 0.8333, 0.4216], ["N", 0.0, 0.0, 0.4216], ["N", 0.1667, 0.3333, 0.4216], ["N", 0.3333, 0.6667, 0.4216], ["N", 0.3333, 0.1667, 0.4216], ["N", 0.5, 0.5, 0.4216], ["N", 0.6667, 0.8333, 0.4216], ["N", 0.5, 0.0, 0.4216], ["N", 0.6667, 0.3333, 0.4216], ["N", 0.8333, 0.6667, 0.4216], ["N", 0.8333, 0.1667, 0.4216], ["Ga", 0.0, 0.5, 0.3796], ["Ga", 0.1667, 0.8333, 0.3796], ["Ga", 0.0, 0.0, 0.3796], ["Ga", 0.1667, 0.3333, 0.3796], ["Ga", 0.3333, 0.6667, 0.3796], ["Ga", 0.3333, 0.1667, 0.3796], ["Ga", 0.5, 0.5, 0.3796], ["Ga", 0.6667, 0.8333, 0.3796], ["Ga", 0.5, 0.0, 0.3796], ["Ga", 0.6667, 0.3333, 0.3796], ["Ga", 0.8333, 0.6667, 0.3796], ["Ga", 0.8333, 0.1667, 0.3796], ["N", 0.1667, 0.6667, 0.3658], ["N", 0.3333, 1.0, 0.3658], ["N", 0.1667, 0.1667, 0.3658], ["N", 0.3333, 0.5, 0.3658], ["N", 0.5, 0.8333, 0.3658], ["N", 0.5, 0.3333, 0.3658], ["N", 0.6667, 0.6667, 0.3658], ["N", 0.8333, 1.0, 0.3658], ["N", 0.6667, 0.1667, 0.3658], ["N", 0.8333, 0.5, 0.3658], ["N", 0.0, 0.8333, 0.3658], ["N", 1.0, 0.3333, 0.3658], ["H", 0.3333, 1.0, 0.3439], ["H", 0.1667, 0.1667, 0.3439], ["H", 0.3333, 0.5, 0.3439], ["H", 0.5, 0.8333, 0.3439], ["H", 0.6667, 0.6667, 0.3439], ["H", 0.6667, 0.1667, 0.3439], ["H", 0.8333, 0.5, 0.3439], ["H", 0.0, 0.8333, 0.3439], ["H", 1.0, 0.3333, 0.3439], ["Ga", 0.0033, 0.5058, 0.001], ["Ga", 0.1703, 0.8392, 0.9987], ["Ga", 0.0122, 0.0089, 0.9987], ["Ga", 0.1673, 0.3371, 0.0006], ["Ga", 0.3372, 0.6693, 0.9989], ["Ga", 0.3473, 0.1769, 0.999], ["Ga", 0.5047, 0.508, 0.0003], ["Ga", 0.6789, 0.8437, 0.9978], ["Ga", 0.5017, 0.0002, 0.0003], ["Ga", 0.6734, 0.3387, 0.0031], ["Ga", 0.8339, 0.6716, 0.0014], ["Ga", 0.8325, 0.1697, 0.0006], ["N", 0.1709, 0.6727, 0.0132], ["N", 0.3359, 0.0053, 0.0133], ["N", 0.1779, 0.1746, 0.013], ["N", 0.3327, 0.5023, 0.0141], ["N", 0.5063, 0.8343, 0.0129], ["N", 0.5078, 0.3413, 0.0142], ["N", 0.6702, 0.6756, 0.0139], ["N", 0.8459, 0.0091, 0.0136], ["N", 0.6656, 0.1687, 0.0146], ["N", 0.8376, 0.5049, 0.0152], ["N", 0.0035, 0.8396, 0.0128], ["N", 0.0004, 0.3374, 0.0135], ["Ga", 0.1679, 0.668, 0.0554], ["Ga", 0.3335, 0.0007, 0.0553], ["Ga", 0.1683, 0.1676, 0.0554], ["Ga", 0.3331, 0.5005, 0.0557], ["Ga", 0.5012, 0.8328, 0.0551], ["Ga", 0.5003, 0.3342, 0.056], ["Ga", 0.6668, 0.6683, 0.0556], ["Ga", 0.8351, 0.0006, 0.0554], ["Ga", 0.6662, 0.1663, 0.0563], ["Ga", 0.8341, 0.5008, 0.0566], ["Ga", 0.001, 0.8348, 0.0553], ["Ga", 1.0, 0.3337, 0.0558], ["N", 0.0, 0.5, 0.0695], ["N", 0.1667, 0.8333, 0.0695], ["N", 0.0, 0.0, 0.0695], ["N", 0.1667, 0.3333, 0.0695], ["N", 0.3333, 0.6667, 0.0695], ["N", 0.3333, 0.1667, 0.0695], ["N", 0.5, 0.5, 0.0695], ["N", 0.6667, 0.8333, 0.0695], ["N", 0.5, 0.0, 0.0695], ["N", 0.6667, 0.3333, 0.0695], ["N", 0.8333, 0.6667, 0.0695], ["N", 0.8333, 0.1667, 0.0695], ["Ga", 0.0, 0.5, 0.1116], ["Ga", 0.1667, 0.8333, 0.1116], ["Ga", 0.0, 0.0, 0.1116], ["Ga", 0.1667, 0.3333, 0.1116], ["Ga", 0.3333, 0.6667, 0.1116], ["Ga", 0.3333, 0.1667, 0.1116], ["Ga", 0.5, 0.5, 0.1116], ["Ga", 0.6667, 0.8333, 0.1116], ["Ga", 0.5, 0.0, 0.1116], ["Ga", 0.6667, 0.3333, 0.1116], ["Ga", 0.8333, 0.6667, 0.1116], ["Ga", 0.8333, 0.1667, 0.1116], ["N", 0.1667, 0.6667, 0.1253], ["N", 0.3333, 1.0, 0.1253], ["N", 0.1667, 0.1667, 0.1253], ["N", 0.3333, 0.5, 0.1253], ["N", 0.5, 0.8333, 0.1253], ["N", 0.5, 0.3333, 0.1253], ["N", 0.6667, 0.6667, 0.1253], ["N", 0.8333, 1.0, 0.1253], ["N", 0.6667, 0.1667, 0.1253], ["N", 0.8333, 0.5, 0.1253], ["N", 0.0, 0.8333, 0.1253], ["N", 1.0, 0.3333, 0.1253], ["Ga", 0.1667, 0.6667, 0.1674], ["Ga", 0.3333, 1.0, 0.1674], ["Ga", 0.1667, 0.1667, 0.1674], ["Ga", 0.3333, 0.5, 0.1674], ["Ga", 0.5, 0.8333, 0.1674], ["Ga", 0.5, 0.3333, 0.1674], ["Ga", 0.6667, 0.6667, 0.1674], ["Ga", 0.8333, 1.0, 0.1674], ["Ga", 0.6667, 0.1667, 0.1674], ["Ga", 0.8333, 0.5, 0.1674], ["Ga", 0.0, 0.8333, 0.1674], ["Ga", 1.0, 0.3333, 0.1674], ["N", 0.0, 0.5, 0.1811], ["N", 0.1667, 0.8333, 0.1811], ["N", 0.0, 0.0, 0.1811], ["N", 0.1667, 0.3333, 0.1811], ["N", 0.3333, 0.6667, 0.1811], ["N", 0.3333, 0.1667, 0.1811], ["N", 0.5, 0.5, 0.1811], ["N", 0.6667, 0.8333, 0.1811], ["N", 0.5, 0.0, 0.1811], ["N", 0.6667, 0.3333, 0.1811], ["N", 0.8333, 0.6667, 0.1811], ["N", 0.8333, 0.1667, 0.1811], ["Ga", 0.0, 0.5, 0.2232], ["Ga", 0.1667, 0.8333, 0.2232], ["Ga", 0.0, 0.0, 0.2232], ["Ga", 0.1667, 0.3333, 0.2232], ["Ga", 0.3333, 0.6667, 0.2232], ["Ga", 0.3333, 0.1667, 0.2232], ["Ga", 0.5, 0.5, 0.2232], ["Ga", 0.6667, 0.8333, 0.2232], ["Ga", 0.5, 0.0, 0.2232], ["Ga", 0.6667, 0.3333, 0.2232], ["Ga", 0.8333, 0.6667, 0.2232], ["Ga", 0.8333, 0.1667, 0.2232], ["N", 0.1667, 0.6667, 0.2369], ["N", 0.3333, 1.0, 0.2369], ["N", 0.1667, 0.1667, 0.2369], ["N", 0.3333, 0.5, 0.2369], ["N", 0.5, 0.8333, 0.2369], ["N", 0.5, 0.3333, 0.2369], ["N", 0.6667, 0.6667, 0.2369], ["N", 0.8333, 1.0, 0.2369], ["N", 0.6667, 0.1667, 0.2369], ["N", 0.8333, 0.5, 0.2369], ["N", 0.0, 0.8333, 0.2369], ["N", 1.0, 0.3333, 0.2369], ["H", 0.3333, 1.0, 0.2589], ["H", 0.1667, 0.1667, 0.2589], ["H", 0.3333, 0.5, 0.2589], ["H", 0.5, 0.8333, 0.2589], ["H", 0.6667, 0.6667, 0.2589], ["H", 0.6667, 0.1667, 0.2589], ["H", 0.8333, 0.5, 0.2589], ["H", 0.0, 0.8333, 0.2589], ["H", 1.0, 0.3333, 0.2589], ["Y", 0.6346, 0.5393, 0.6895], ["O", 0.7212, 0.1963, 0.7224], ["O", 0.5375, 0.5943, 0.8326], ["O", 0.453, 0.1291, 0.7567], ["Y", 0.1781, 0.6344, 0.6725], ["O", 0.8643, 0.3118, 0.8176], ["O", 0.632, 0.5324, 0.7853], ["O", 0.9226, 0.1024, 0.9251], ["O", 0.9241, 0.6904, 0.8636], ["O", 0.4146, 0.0192, 0.8117], ["O", 0.1533, 0.5783, 0.8478], ["Si", 0.8278, 0.4734, 0.6534], ["O", 0.8604, 0.8457, 0.7811], ["O", 0.4572, 0.3151, 0.8147], ["Si", 0.2699, 0.2971, 0.8814], ["O", 0.1762, 0.8662, 0.8414], ["Si", 0.2396, 0.463, 0.7803], ["O", 0.1622, 0.3774, 0.6408], ["Si", 0.5267, 0.7052, 0.654], ["O", 0.1647, 0.8417, 0.9593], ["O", 0.8469, 0.936, 0.6874], ["O", 0.0275, 0.2765, 0.691], ["O", 0.0022, 0.9329, 0.8286], ["Si", 0.9381, 0.2534, 0.7975], ["O", 0.5232, 0.3206, 0.7038], ["Si", 0.5462, 0.274, 0.9402], ["O", 0.2903, 0.6299, 0.787], ["O", 0.5859, 0.7241, 0.6873], ["O", 0.3447, 0.8902, 0.9138], ["O", 0.4852, 0.5021, 0.9624], ["Si", 0.1576, 0.0545, 0.7483], ["O", 0.2801, 0.2872, 0.6775], ["Si", 0.8399, 0.5215, 0.9491], ["O", 0.3818, 0.1119, 0.6798], ["Y", 0.8968, 0.1337, 0.7245], ["Si", 0.7398, 0.253, 0.7557], ["O", 0.2177, 0.44, 0.746], ["O", 0.2875, 0.5497, 0.694], ["O", 0.7029, 0.9286, 0.7295], ["Si", 0.4849, 0.0441, 0.7802], ["O", 0.1079, 0.3564, 0.7983], ["O", 0.7134, 0.318, 0.6396], ["O", 0.7464, 0.8626, 0.8308], ["Si", 0.0741, 0.1795, 0.9402], ["O", 0.9141, 0.0971, 0.8026], ["O", 0.0223, 0.0594, 0.7397], ["Si", 0.5074, 0.4759, 0.809], ["O", 0.1774, 0.3534, 0.8659], ["O", 0.2766, 0.8709, 0.6877], ["O", 0.4338, 0.6915, 0.7385], ["Si", 0.1293, 0.272, 0.6676], ["O", 0.8861, 0.5693, 0.9154], ["Si", 0.1248, 0.4681, 0.8737], ["O", 0.3049, 0.6388, 0.9597], ["O", 0.4195, 0.8811, 0.7699], ["Y", 0.207, 0.9941, 0.9269], ["O", 0.0848, 0.0591, 0.9588], ["Y", 0.8354, 0.6544, 0.7678], ["Y", 0.4857, 0.3334, 0.7573], ["Si", 0.8785, 0.9377, 0.8088], ["O", 0.7256, 0.3912, 0.7571], ["O", 0.6469, 0.8437, 0.6389], ["O", 0.2035, 0.2417, 0.9154], ["O", 0.7774, 0.4405, 0.6861], ["Y", 0.3389, 0.4881, 0.9346], ["O", 0.2144, 0.5462, 0.903], ["Si", 0.1298, 0.8384, 0.705], ["O", 0.6596, 0.4251, 0.8638], ["O", 0.5771, 0.3987, 0.919], ["O", 0.7918, 0.5918, 0.6428], ["O", 0.2827, 0.1808, 0.728], ["Si", 0.7677, 0.027, 0.942], ["O", 0.4581, 0.4801, 0.7233], ["Si", 0.9693, 0.9538, 0.6656], ["O", 0.9165, 0.8713, 0.6354], ["Y", 0.1733, 0.6784, 0.9327], ["O", 0.3768, 0.4514, 0.7869], ["O", 0.6968, 0.3607, 0.9595], ["O", 0.9837, 0.5101, 0.6428], ["O", 0.3765, 0.6868, 0.6435], ["O", 0.4797, 0.9715, 0.9623], ["Si", 0.0104, 0.7895, 0.8355], ["O", 0.0437, 0.1135, 0.6531], ["Si", 0.7222, 0.8255, 0.7097], ["O", 0.2137, 0.8126, 0.639], ["O", 0.8159, 0.6391, 0.9628], ["Si", 0.5827, 0.7588, 0.8256], ["O", 0.4834, 0.7984, 0.8425], ["O", 0.5636, 0.7657, 0.7904], ["O", 0.7915, 0.1548, 0.9627], ["Si", 0.4988, 0.9901, 0.9283], ["O", 0.2482, 0.0509, 0.6356], ["Y", 0.2959, 0.7719, 0.8265], ["O", 0.6549, 0.1273, 0.7793], ["O", 0.7361, 0.8887, 0.9601], ["Si", 0.3484, 0.5361, 0.7237], ["Si", 0.5969, 0.4766, 0.8884], ["O", 0.0726, 0.9182, 0.6835], ["O", 0.4267, 0.4403, 0.8873], ["Si", 0.8798, 0.6993, 0.8975], ["Y", 0.2768, 0.0996, 0.8241], ["O", 0.711, 0.6443, 0.8957], ["O", 0.7586, 0.7065, 0.721], ["O", 0.977, 0.5161, 0.9609], ["O", 0.0059, 0.8438, 0.9089], ["O", 0.2085, 0.0969, 0.7806], ["Y", 0.6173, 0.2045, 0.6838], ["O", 0.1371, 0.3219, 0.9597], ["O", 0.9603, 0.3958, 0.8793], ["O", 0.5244, 0.5582, 0.645], ["O", 0.0465, 0.6724, 0.7041], ["O", 0.2739, 0.1672, 0.8688], ["Si", 0.3546, 0.2237, 0.6969], ["Si", 0.4399, 0.7485, 0.7699], ["O", 0.4779, 0.0211, 0.644], ["O", 0.6387, 0.9844, 0.9191], ["O", 0.8982, 0.2707, 0.7632], ["O", 0.5333, 0.1497, 0.92], ["Y", 0.8636, 0.4565, 0.8474], ["Si", 0.3133, 0.9706, 0.656], ["O", 0.4014, 0.1981, 0.9589], ["O", 0.1441, 0.9048, 0.737], ["O", 0.9524, 0.6698, 0.8105]]}, "structure_after_r2scan": {"lattice_angstrom": [[9.567, 5.524, 0.0], [-9.567, 5.524, 0.0], [0.0, 0.0, 46.546]], "sites_fractional": [["Ga", 0.9949, 0.4982, 0.6022], ["Ga", 0.1699, 0.8302, 0.6013], ["Ga", 0.0001, 0.9888, 0.6046], ["Ga", 0.1659, 0.333, 0.6032], ["Ga", 0.3355, 0.6661, 0.603], ["Ga", 0.3217, 0.1493, 0.6032], ["Ga", 0.502, 0.5019, 0.605], ["Ga", 0.6662, 0.8334, 0.6014], ["Ga", 0.4937, 0.9943, 0.6047], ["Ga", 0.666, 0.3279, 0.6013], ["Ga", 0.8341, 0.6738, 0.6071], ["Ga", 0.8327, 0.1638, 0.5956], ["N", 0.166, 0.6571, 0.5889], ["N", 0.3363, 0.9954, 0.5867], ["N", 0.1609, 0.1631, 0.59], ["N", 0.3351, 0.4981, 0.5896], ["N", 0.4979, 0.8335, 0.5886], ["N", 0.4941, 0.3275, 0.5923], ["N", 0.668, 0.6656, 0.5896], ["N", 0.8362, 0.9983, 0.5891], ["N", 0.6621, 0.1582, 0.5887], ["N", 0.8301, 0.4994, 0.5889], ["N", 0.0031, 0.8262, 0.5881], ["N", 0.9981, 0.3329, 0.5888], ["Ga", 0.1671, 0.6658, 0.5471], ["Ga", 0.3339, 0.9992, 0.5463], ["Ga", 0.1655, 0.1657, 0.5478], ["Ga", 0.3343, 0.5005, 0.5476], ["Ga", 0.4989, 0.8339, 0.5471], ["Ga", 0.4982, 0.3328, 0.5482], ["Ga", 0.6678, 0.6658, 0.5478], ["Ga", 0.8342, 0.9979, 0.5465], ["Ga", 0.6636, 0.1646, 0.5463], ["Ga", 0.8336, 0.5017, 0.5475], ["Ga", 1.0, 0.8314, 0.5471], ["Ga", 0.0016, 0.3354, 0.5463], ["N", 0.0, 0.5, 0.5332], ["N", 0.1667, 0.8333, 0.5332], ["N", 0.0, 0.0, 0.5332], ["N", 0.1667, 0.3333, 0.5332], ["N", 0.3333, 0.6667, 0.5332], ["N", 0.3333, 0.1667, 0.5332], ["N", 0.5, 0.5, 0.5332], ["N", 0.6667, 0.8333, 0.5332], ["N", 0.5, 0.0, 0.5332], ["N", 0.6667, 0.3333, 0.5332], ["N", 0.8333, 0.6667, 0.5332], ["N", 0.8333, 0.1667, 0.5332], ["Ga", 0.0, 0.5, 0.4912], ["Ga", 0.1667, 0.8333, 0.4912], ["Ga", 0.0, 0.0, 0.4912], ["Ga", 0.1667, 0.3333, 0.4912], ["Ga", 0.3333, 0.6667, 0.4912], ["Ga", 0.3333, 0.1667, 0.4912], ["Ga", 0.5, 0.5, 0.4912], ["Ga", 0.6667, 0.8333, 0.4912], ["Ga", 0.5, 0.0, 0.4912], ["Ga", 0.6667, 0.3333, 0.4912], ["Ga", 0.8333, 0.6667, 0.4912], ["Ga", 0.8333, 0.1667, 0.4912], ["N", 0.1667, 0.6667, 0.4774], ["N", 0.3333, 1.0, 0.4774], ["N", 0.1667, 0.1667, 0.4774], ["N", 0.3333, 0.5, 0.4774], ["N", 0.5, 0.8333, 0.4774], ["N", 0.5, 0.3333, 0.4774], ["N", 0.6667, 0.6667, 0.4774], ["N", 0.8333, 1.0, 0.4774], ["N", 0.6667, 0.1667, 0.4774], ["N", 0.8333, 0.5, 0.4774], ["N", 0.0, 0.8333, 0.4774], ["N", 1.0, 0.3333, 0.4774], ["Ga", 0.1667, 0.6667, 0.4354], ["Ga", 0.3333, 1.0, 0.4354], ["Ga", 0.1667, 0.1667, 0.4354], ["Ga", 0.3333, 0.5, 0.4354], ["Ga", 0.5, 0.8333, 0.4354], ["Ga", 0.5, 0.3333, 0.4354], ["Ga", 0.6667, 0.6667, 0.4354], ["Ga", 0.8333, 1.0, 0.4354], ["Ga", 0.6667, 0.1667, 0.4354], ["Ga", 0.8333, 0.5, 0.4354], ["Ga", 0.0, 0.8333, 0.4354], ["Ga", 1.0, 0.3333, 0.4354], ["N", 0.0, 0.5, 0.4216], ["N", 0.1667, 0.8333, 0.4216], ["N", 0.0, 0.0, 0.4216], ["N", 0.1667, 0.3333, 0.4216], ["N", 0.3333, 0.6667, 0.4216], ["N", 0.3333, 0.1667, 0.4216], ["N", 0.5, 0.5, 0.4216], ["N", 0.6667, 0.8333, 0.4216], ["N", 0.5, 0.0, 0.4216], ["N", 0.6667, 0.3333, 0.4216], ["N", 0.8333, 0.6667, 0.4216], ["N", 0.8333, 0.1667, 0.4216], ["Ga", 0.0, 0.5, 0.3796], ["Ga", 0.1667, 0.8333, 0.3796], ["Ga", 0.0, 0.0, 0.3796], ["Ga", 0.1667, 0.3333, 0.3796], ["Ga", 0.3333, 0.6667, 0.3796], ["Ga", 0.3333, 0.1667, 0.3796], ["Ga", 0.5, 0.5, 0.3796], ["Ga", 0.6667, 0.8333, 0.3796], ["Ga", 0.5, 0.0, 0.3796], ["Ga", 0.6667, 0.3333, 0.3796], ["Ga", 0.8333, 0.6667, 0.3796], ["Ga", 0.8333, 0.1667, 0.3796], ["N", 0.1667, 0.6667, 0.3658], ["N", 0.3333, 1.0, 0.3658], ["N", 0.1667, 0.1667, 0.3658], ["N", 0.3333, 0.5, 0.3658], ["N", 0.5, 0.8333, 0.3658], ["N", 0.5, 0.3333, 0.3658], ["N", 0.6667, 0.6667, 0.3658], ["N", 0.8333, 1.0, 0.3658], ["N", 0.6667, 0.1667, 0.3658], ["N", 0.8333, 0.5, 0.3658], ["N", 0.0, 0.8333, 0.3658], ["N", 1.0, 0.3333, 0.3658], ["H", 0.3333, 1.0, 0.3439], ["H", 0.1667, 0.1667, 0.3439], ["H", 0.3333, 0.5, 0.3439], ["H", 0.5, 0.8333, 0.3439], ["H", 0.6667, 0.6667, 0.3439], ["H", 0.6667, 0.1667, 0.3439], ["H", 0.8333, 0.5, 0.3439], ["H", 0.0, 0.8333, 0.3439], ["H", 1.0, 0.3333, 0.3439], ["Ga", 0.9993, 0.504, 0.0009], ["Ga", 0.1667, 0.8379, 0.9987], ["Ga", 0.0084, 0.0074, 0.999], ["Ga", 0.1643, 0.3356, 0.0005], ["Ga", 0.3343, 0.6678, 0.9987], ["Ga", 0.3433, 0.1747, 0.9994], ["Ga", 0.5005, 0.506, 0.0006], ["Ga", 0.6751, 0.8415, 0.9981], ["Ga", 0.498, 0.9983, 0.0003], ["Ga", 0.6694, 0.3374, 0.0032], ["Ga", 0.831, 0.6704, 0.0014], ["Ga", 0.8281, 0.1673, 0.0006], ["N", 0.1677, 0.6711, 0.013], ["N", 0.3325, 0.0034, 0.0135], ["N", 0.1747, 0.1733, 0.0131], ["N", 0.3289, 0.5009, 0.0143], ["N", 0.5033, 0.833, 0.013], ["N", 0.5045, 0.3397, 0.0144], ["N", 0.667, 0.6736, 0.014], ["N", 0.8425, 0.0075, 0.0137], ["N", 0.662, 0.1675, 0.0146], ["N", 0.8344, 0.5034, 0.0152], ["N", 0.0004, 0.8383, 0.013], ["N", 0.9969, 0.3356, 0.0134], ["Ga", 0.1676, 0.6678, 0.0552], ["Ga", 0.333, 0.0004, 0.0553], ["Ga", 0.168, 0.1675, 0.0554], ["Ga", 0.3325, 0.5004, 0.0557], ["Ga", 0.5007, 0.8325, 0.0551], ["Ga", 0.4999, 0.334, 0.0561], ["Ga", 0.6664, 0.6681, 0.0556], ["Ga", 0.8347, 0.0004, 0.0554], ["Ga", 0.6656, 0.1661, 0.0563], ["Ga", 0.8337, 0.5006, 0.0566], ["Ga", 0.0005, 0.8346, 0.0553], ["Ga", 0.9995, 0.3336, 0.0556], ["N", 0.0, 0.5, 0.0695], ["N", 0.1667, 0.8333, 0.0695], ["N", 0.0, 0.0, 0.0695], ["N", 0.1667, 0.3333, 0.0695], ["N", 0.3333, 0.6667, 0.0695], ["N", 0.3333, 0.1667, 0.0695], ["N", 0.5, 0.5, 0.0695], ["N", 0.6667, 0.8333, 0.0695], ["N", 0.5, 0.0, 0.0695], ["N", 0.6667, 0.3333, 0.0695], ["N", 0.8333, 0.6667, 0.0695], ["N", 0.8333, 0.1667, 0.0695], ["Ga", 0.0, 0.5, 0.1116], ["Ga", 0.1667, 0.8333, 0.1116], ["Ga", 0.0, 0.0, 0.1116], ["Ga", 0.1667, 0.3333, 0.1116], ["Ga", 0.3333, 0.6667, 0.1116], ["Ga", 0.3333, 0.1667, 0.1116], ["Ga", 0.5, 0.5, 0.1116], ["Ga", 0.6667, 0.8333, 0.1116], ["Ga", 0.5, 0.0, 0.1116], ["Ga", 0.6667, 0.3333, 0.1116], ["Ga", 0.8333, 0.6667, 0.1116], ["Ga", 0.8333, 0.1667, 0.1116], ["N", 0.1667, 0.6667, 0.1253], ["N", 0.3333, 1.0, 0.1253], ["N", 0.1667, 0.1667, 0.1253], ["N", 0.3333, 0.5, 0.1253], ["N", 0.5, 0.8333, 0.1253], ["N", 0.5, 0.3333, 0.1253], ["N", 0.6667, 0.6667, 0.1253], ["N", 0.8333, 1.0, 0.1253], ["N", 0.6667, 0.1667, 0.1253], ["N", 0.8333, 0.5, 0.1253], ["N", 0.0, 0.8333, 0.1253], ["N", 1.0, 0.3333, 0.1253], ["Ga", 0.1667, 0.6667, 0.1674], ["Ga", 0.3333, 1.0, 0.1674], ["Ga", 0.1667, 0.1667, 0.1674], ["Ga", 0.3333, 0.5, 0.1674], ["Ga", 0.5, 0.8333, 0.1674], ["Ga", 0.5, 0.3333, 0.1674], ["Ga", 0.6667, 0.6667, 0.1674], ["Ga", 0.8333, 1.0, 0.1674], ["Ga", 0.6667, 0.1667, 0.1674], ["Ga", 0.8333, 0.5, 0.1674], ["Ga", 0.0, 0.8333, 0.1674], ["Ga", 1.0, 0.3333, 0.1674], ["N", 0.0, 0.5, 0.1811], ["N", 0.1667, 0.8333, 0.1811], ["N", 0.0, 0.0, 0.1811], ["N", 0.1667, 0.3333, 0.1811], ["N", 0.3333, 0.6667, 0.1811], ["N", 0.3333, 0.1667, 0.1811], ["N", 0.5, 0.5, 0.1811], ["N", 0.6667, 0.8333, 0.1811], ["N", 0.5, 0.0, 0.1811], ["N", 0.6667, 0.3333, 0.1811], ["N", 0.8333, 0.6667, 0.1811], ["N", 0.8333, 0.1667, 0.1811], ["Ga", 0.0, 0.5, 0.2232], ["Ga", 0.1667, 0.8333, 0.2232], ["Ga", 0.0, 0.0, 0.2232], ["Ga", 0.1667, 0.3333, 0.2232], ["Ga", 0.3333, 0.6667, 0.2232], ["Ga", 0.3333, 0.1667, 0.2232], ["Ga", 0.5, 0.5, 0.2232], ["Ga", 0.6667, 0.8333, 0.2232], ["Ga", 0.5, 0.0, 0.2232], ["Ga", 0.6667, 0.3333, 0.2232], ["Ga", 0.8333, 0.6667, 0.2232], ["Ga", 0.8333, 0.1667, 0.2232], ["N", 0.1667, 0.6667, 0.2369], ["N", 0.3333, 1.0, 0.2369], ["N", 0.1667, 0.1667, 0.2369], ["N", 0.3333, 0.5, 0.2369], ["N", 0.5, 0.8333, 0.2369], ["N", 0.5, 0.3333, 0.2369], ["N", 0.6667, 0.6667, 0.2369], ["N", 0.8333, 1.0, 0.2369], ["N", 0.6667, 0.1667, 0.2369], ["N", 0.8333, 0.5, 0.2369], ["N", 0.0, 0.8333, 0.2369], ["N", 1.0, 0.3333, 0.2369], ["H", 0.3333, 1.0, 0.2589], ["H", 0.1667, 0.1667, 0.2589], ["H", 0.3333, 0.5, 0.2589], ["H", 0.5, 0.8333, 0.2589], ["H", 0.6667, 0.6667, 0.2589], ["H", 0.6667, 0.1667, 0.2589], ["H", 0.8333, 0.5, 0.2589], ["H", 0.0, 0.8333, 0.2589], ["H", 1.0, 0.3333, 0.2589], ["Y", 0.6134, 0.5214, 0.6897], ["O", 0.6998, 0.1764, 0.7228], ["O", 0.5175, 0.5764, 0.8331], ["O", 0.4264, 0.1139, 0.76], ["Y", 0.1658, 0.622, 0.6717], ["O", 0.8425, 0.296, 0.8184], ["O", 0.6096, 0.5166, 0.7855], ["O", 0.9113, 0.0969, 0.9255], ["O", 0.9009, 0.6728, 0.8639], ["O", 0.3942, 0.9951, 0.8132], ["O", 0.1166, 0.5585, 0.8496], ["Si", 0.8149, 0.4633, 0.6541], ["O", 0.8253, 0.8257, 0.7835], ["O", 0.4336, 0.2987, 0.8147], ["Si", 0.2504, 0.2843, 0.8811], ["O", 0.1509, 0.8511, 0.8421], ["Si", 0.2139, 0.4428, 0.7804], ["O", 0.1497, 0.3622, 0.6412], ["Si", 0.5148, 0.6934, 0.654], ["O", 0.1518, 0.8353, 0.9594], ["O", 0.8288, 0.9141, 0.6869], ["O", 0.006, 0.2524, 0.6906], ["O", 0.9667, 0.9113, 0.8311], ["Si", 0.9144, 0.235, 0.7985], ["O", 0.5051, 0.3034, 0.7048], ["Si", 0.5352, 0.2676, 0.9405], ["O", 0.2569, 0.6082, 0.7869], ["O", 0.5661, 0.708, 0.6878], ["O", 0.3327, 0.8882, 0.9143], ["O", 0.4729, 0.4935, 0.963], ["Si", 0.1349, 0.0309, 0.7488], ["O", 0.2595, 0.2664, 0.6787], ["Si", 0.8312, 0.5164, 0.9492], ["O", 0.366, 0.0959, 0.681], ["Y", 0.8789, 0.1169, 0.7252], ["Si", 0.7165, 0.2309, 0.7562], ["O", 0.1932, 0.4176, 0.7461], ["O", 0.2647, 0.53, 0.6943], ["O", 0.6865, 0.912, 0.7296], ["Si", 0.4608, 0.0229, 0.7812], ["O", 0.0849, 0.3349, 0.7989], ["O", 0.701, 0.3089, 0.6398], ["O", 0.7111, 0.8494, 0.8328], ["Si", 0.0633, 0.1749, 0.9404], ["O", 0.8869, 0.0789, 0.8046], ["O", 0.9996, 0.0356, 0.7397], ["Si", 0.4844, 0.4596, 0.8089], ["O", 0.1553, 0.3399, 0.8666], ["O", 0.262, 0.8562, 0.6877], ["O", 0.4092, 0.6698, 0.7395], ["Si", 0.1116, 0.2532, 0.6674], ["O", 0.8658, 0.5563, 0.9152], ["Si", 0.0989, 0.4502, 0.8753], ["O", 0.2994, 0.6329, 0.9597], ["O", 0.3893, 0.8617, 0.7693], ["Y", 0.1834, 0.9813, 0.9262], ["O", 0.0732, 0.0539, 0.959], ["Y", 0.8136, 0.6442, 0.7688], ["Y", 0.4737, 0.3222, 0.7571], ["Si", 0.8455, 0.9187, 0.8112], ["O", 0.7021, 0.3687, 0.7582], ["O", 0.637, 0.8325, 0.6396], ["O", 0.1904, 0.232, 0.9155], ["O", 0.7597, 0.4269, 0.6866], ["Y", 0.3339, 0.4829, 0.9339], ["O", 0.1929, 0.5315, 0.904], ["Si", 0.1129, 0.821, 0.7042], ["O", 0.6398, 0.4087, 0.8643], ["O", 0.5509, 0.3854, 0.9191], ["O", 0.7799, 0.5819, 0.6435], ["O", 0.263, 0.1608, 0.7293], ["Si", 0.7561, 0.0189, 0.9421], ["O", 0.4355, 0.4608, 0.7234], ["Si", 0.9519, 0.9358, 0.6651], ["O", 0.9023, 0.8551, 0.6347], ["Y", 0.1683, 0.6741, 0.9333], ["O", 0.3543, 0.438, 0.7874], ["O", 0.6866, 0.3588, 0.9596], ["O", 0.9708, 0.4988, 0.6432], ["O", 0.3654, 0.6765, 0.6435], ["O", 0.4656, 0.9594, 0.9627], ["Si", 0.9851, 0.7741, 0.8359], ["O", 0.0262, 0.0952, 0.6521], ["Si", 0.7042, 0.8082, 0.7097], ["O", 0.2019, 0.8053, 0.6389], ["O", 0.8107, 0.6357, 0.9631], ["Si", 0.5493, 0.7377, 0.8273], ["O", 0.4415, 0.7624, 0.8451], ["O", 0.5276, 0.7482, 0.7924], ["O", 0.7777, 0.1447, 0.9632], ["Si", 0.4879, 0.9843, 0.9288], ["O", 0.2432, 0.0467, 0.6358], ["Y", 0.2631, 0.7488, 0.8268], ["O", 0.6306, 0.1027, 0.7793], ["O", 0.7258, 0.8811, 0.9602], ["Si", 0.3249, 0.5157, 0.7241], ["Si", 0.5764, 0.4627, 0.888], ["O", 0.0585, 0.9043, 0.683], ["O", 0.4074, 0.428, 0.8862], ["Si", 0.858, 0.6852, 0.8974], ["Y", 0.2599, 0.0823, 0.824], ["O", 0.689, 0.63, 0.8959], ["O", 0.7369, 0.6873, 0.7214], ["O", 0.9692, 0.5123, 0.9609], ["O", 0.9829, 0.8304, 0.9091], ["O", 0.1722, 0.0578, 0.782], ["Y", 0.6029, 0.1908, 0.6837], ["O", 0.1297, 0.3172, 0.9599], ["O", 0.9348, 0.3711, 0.8818], ["O", 0.5121, 0.5463, 0.645], ["O", 0.0297, 0.6554, 0.7022], ["O", 0.2517, 0.1526, 0.8687], ["Si", 0.3355, 0.2052, 0.6982], ["Si", 0.408, 0.7282, 0.7704], ["O", 0.468, 0.0115, 0.6446], ["O", 0.6251, 0.9729, 0.9197], ["O", 0.8748, 0.2498, 0.7641], ["O", 0.533, 0.1466, 0.9211], ["Y", 0.8448, 0.4367, 0.8493], ["Si", 0.3021, 0.9605, 0.6562], ["O", 0.3926, 0.1902, 0.9596], ["O", 0.1226, 0.8831, 0.7364], ["O", 0.9326, 0.6584, 0.8104]]}, "definitions": "The barrier for holes is the channel's valence edge less the insulator's, and that for electrons is the insulator's conduction edge less the channel's. By our own rule, the glass's valence edge passes over one filled level for every 20 anions, which in oxides usually puts it 0.2 to 0.7 eV under the highest, and with nitrogen can put it further. Its conduction edge passes over up to as many empty levels that are spread over fewer than ten atoms.", "notes_on_the_results": {"known_limit": "Against 12 measured cases on GaN and SiC, ten of this method's conduction edges were within about 0.8 eV, as often high as low. MgO's was about 3 eV too low, and that of an oxide of Al and Ti 1.5 eV too high. So a change in the barrier for electrons between insulators was no better than predicting none. "}, "run_times": ["r²SCAN and HSE06 on the channel's crystal (4 atoms): 11 s on 16 vCPUs (Intel Xeon).", "melt, quench and vibrations of the glass with PET-MAD, 6 runs (114 atoms): 1,018 to 1,078 s each on 4 vCPUs (Intel Xeon).", "r²SCAN relaxation of the glass in the DFT code, 6 runs (114 atoms): 362 to 572 s each on 16 vCPUs (AMD EPYC, Intel Xeon).", "levels of the glass in the DFT code, once with HSE06 and twice with dielectric-dependent PBE0, 6 runs (114 atoms): 192 to 746 s each on 16 vCPUs (AMD EPYC, Intel Xeon).", "melt and quench of the insulator on the channel with PET-MAD, 10 runs (291 atoms): 843 to 1,923 s each on 16 vCPUs (AMD EPYC, Intel Xeon).", "r²SCAN relaxation of the stack in the DFT code, 10 runs (381 atoms): 262 to 551 s each on 16 vCPUs (AMD EPYC, Intel Xeon)."]}